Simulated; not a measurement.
{"material": "amorphous HfAl₂O₅", "defect": "interstitial Co", "method": "These results are calculated by density functional theory, in the hybrid HSE06 unless a key names another functional. The film is modelled by 6 periodic cells, with no surface, which were chosen from 8 for a low energy and a wide gap. First the learned potential PET-MAD-S 1.6 quenched them from the melt at about 70 K/ps, with springs to keep hot anions from pairing. r²SCAN then aged each by keeping whichever of over 100 local disturbances lowered it, and r²SCAN+rVV10 relaxed it to zero stress. Plain r²SCAN then relaxed its atoms once more. Each site is a random hollow of a cell. The film only relaxes about the defect, and isn't melted or annealed with it, so an impurity that was there during growth may be bonded otherwise. The search can move the defect by a bond or more, and to another place at each charge. Our plane-wave PAW DFT code relaxed each charge at fixed volume and spin, first in r²SCAN (500 eV) from distorted starts and from the neighbouring charges' structures, and then in HSE06 (450 eV) from the best of those, and at some sites also from the bond that two holes make in the cell with nothing added, at the k-point (¼, ¼, ¼), with Γ too for the band edges. Spin–orbit coupling and zero-point motion are left out. Charged cells have Kumagai and Oba's correction, and vertical levels that of Gake et al., both in our own code, with the film's dielectric constants from perturbation theory in r²SCAN, at Γ in one to three of its cells. A carrier that is trapped away from the defect gets a point charge of its own, even in a neutral cell. Where such a neutral has one pair and no spin, the defect's point charge is shifted by the dipole of the ions' moves. With a distant carrier the correction is rough, and can be off by more than the error stated below.", "known_error": "In our tests, mostly on vacancies, H and main-group guests in oxides and nitrides, a site's thermodynamic level in HSE06 moved by 0.05 eV in VASP at the same structures (root mean square), by 0.2 in a cell four times as large, and by 0.2 with 60% more starts, which moved a mean of six sites by 0.1. Most hardly moved, and a few by 1 eV or more. Those starts moved HSE06's vertical levels by 0.4 eV, and formation energies in both HSE06 and r²SCAN by 0.2, apart from two sites in Si₃N₄. Where we compared them, HSE06's gaps of such cells lay from about 1.5 eV under measured ones (SiO₂ and AlN) to about 1 over (Nb₂O₅), so whether a level near an edge is in a real film's gap isn't settled.", "check_against_measurements": "In HSE06, eleven vertical levels in amorphous oxides were 0.9 eV from measured absorption, photoemission and detrapping energies (root mean square), which misses our bar of 0.6, though an absorption also has the attraction that these leave out. The error in a change was 1.2 eV, against 2.1 for predicting none. HSE06's thermodynamic levels in two silicate glasses failed against redox potentials in melts: under 80% of pairs were in order, and changes were worse than predicting none. A melt compensates each charge and these cells don't, and the errors follow the defect's charge, by about 1 eV for each unit.", "definitions": "A level is the Fermi level at which two relaxed charges are equal in energy, whatever barrier lies between them. A vertical level keeps the atoms of its first charge, and has no attraction between electron and hole. Each method's edges are its own highest filled and lowest empty levels of the same cell with nothing added. They can be tail states, and they and the film's own traps can lie on the miscoordinated atoms that a fast quench leaves. U is the level at which a charge gains an electron less that at which it loses one. It is given only at sites where every carrier is on or beside the defect, and the spin on the Co changes in both steps with no bond between anions made or broken, so its mean needn't be the difference of the mean levels. A carrier counts as spread if under about half of it lies in a sphere of 15 atoms' volume. So small a cell can't hold a shallow, hydrogen-like state. A state with no unpaired electron is spin-restricted. Each method has its own state of each charge, which is the lowest that it found before any correction, except that one with a spread carrier has to be 0.7 eV lower to count, and one with a carrier trapped elsewhere 0.5 eV. Charges that weren't tried can be lower, as the film itself can trap further carriers. A bond is any contact within 0.45 Å of the covalent radii's sum that no third atom bridges at over 80°. But two cations, or two anions, that have two N or O neighbours in common count as bonded only if they share a filled orbital near the gap. Formation energies have the Fermi level at the method's own valence edge, and exchange atoms with fcc Co. They leave out what the glass itself gained, where undoing the defect shows a gain. If the Co held all the change, its formal valence would be the charge. An atom's spin or share is that in its Voronoi cell. Where a state lists contacts between the film's cations, two that have an N or O neighbour in common appear only if they share a filled orbital near the gap. A real bond can be missing from that list.", "charges_tried": ["+4", "+3", "+2", "+1", "0"], "site": "2 of 6", "place_angstrom": [7.15, 9.8, 4.24], "the_host_cells_atoms_by_number_of_bonds_in_r2scan": {"Al": {"4": 13, "5": 8, "6": 7}, "Hf": {"6": 6, "7": 7, "8": 1}, "O": {"2": 2, "3": 49, "4": 19}}, "structure_before_relaxing_made_from_the_r2scan_host": {"lattice_angstrom": [[10.732, -0.236, -0.228], [-0.23, 10.615, 0.02], [-0.227, 0.023, 10.949]], "positions_angstrom": {"Al1": [4.7, 9.43, 9.65], "Al2": [2.92, 1.14, 8.83], "Al3": [5.49, 3.4, 0.52], "Al4": [5.31, 6.59, 3.25], "Al5": [2.24, 4.52, 8.93], "Al6": [5.73, 9.26, 7.14], "Al7": [6.22, 8.2, 0.74], "Al8": [2.58, 7.55, 4.81], "Al9": [5.25, 9.54, 4.17], "Al10": [9.05, 7.23, 0.06], "Al11": [7.95, 2.32, 3.15], "Al12": [4.5, 2.11, 3.25], "Al13": [7.86, 7.38, 3.32], "Al14": [5.04, 6.18, 6.59], "Al15": [5.91, 1.43, 9.15], "Al16": [9.43, 2.27, 7.7], "Al17": [-0.6, 1.37, 5.15], "Al18": [4.65, 0.27, 1.13], "Al19": [2.67, 4.89, 3.55], "Al20": [5.08, 3.78, 8.22], "Al21": [10.55, 3.86, 3.59], "Al22": [0.62, 2.43, 10.45], "Al23": [8.09, 4.91, 1.52], "Al24": [1.06, 1.83, 2.57], "Al25": [8.66, 4.99, 9.36], "Al26": [5.43, 4.01, 4.84], "Al27": [6.66, 6.83, 8.88], "Al28": [0.74, 5.28, 6.14], "Hf29": [8.53, -0.19, 9.1], "Hf30": [0.55, 10.45, 7.16], "Hf31": [2.9, 3.01, 6.3], "Hf32": [6.69, 1.67, 5.87], "Hf33": [3.79, 6.57, 0.07], "Hf34": [2.6, 7.97, 8.03], "Hf35": [10.46, 7.96, 4.89], "Hf36": [9.47, 9.7, 1.72], "Hf37": [1.23, 9.52, 10.48], "Hf38": [2.37, 10.08, 3.18], "Hf39": [0.43, 5.35, 0.76], "Hf40": [8.85, 2.06, 0.38], "Hf41": [9.8, 7.6, 8.19], "Hf42": [8.47, 5.2, 6.17], "O43": [7.37, 1.32, 10.04], "O44": [5.61, 3.12, 9.79], "O45": [8.56, 1.0, 2.12], "O46": [9.34, 3.96, -0.15], "O47": [6.26, 10.12, 8.63], "O48": [1.96, 6.53, 0.77], "O49": [9.52, 6.05, 1.44], "O50": [4.96, 7.33, 1.59], "O51": [9.13, 8.64, 3.42], "O52": [10.24, 9.81, 8.72], "O53": [1.07, 6.51, 4.94], "O54": [5.51, 7.72, 10.0], "O55": [2.69, 1.59, 3.19], "O56": [4.2, 3.96, 3.42], "O57": [10.38, 6.22, 6.79], "O58": [1.9, 4.11, 4.96], "O59": [4.45, 4.78, 0.48], "O60": [4.18, 9.16, 7.9], "O61": [0.35, -0.11, 5.1], "O62": [10.02, 4.21, 5.24], "O63": [8.95, 3.92, 7.9], "O64": [4.89, 0.15, 2.99], "O65": [1.16, 4.1, 10.24], "O66": [5.64, 5.45, 8.22], "O67": [8.44, 1.53, 4.71], "O68": [5.61, 9.82, 0.44], "O69": [3.46, 6.46, 3.61], "O70": [-0.24, 8.7, 0.62], "O71": [7.01, 5.95, 2.56], "O72": [1.09, 4.65, 2.64], "O73": [3.33, 3.12, 8.55], "O74": [2.4, 1.25, 7.08], "O75": [1.44, 8.68, 6.45], "O76": [8.18, 8.29, 9.41], "O77": [8.15, 6.2, 7.97], "O78": [7.16, 3.35, 1.19], "O79": [6.3, 2.51, 3.73], "O80": [7.91, 8.2, 1.21], "O81": [7.03, 3.76, 5.82], "O82": [9.57, 8.8, 6.56], "O83": [0.73, 0.12, 2.37], "O84": [0.29, 2.5, 1.15], "O85": [4.73, 2.02, 1.36], "O86": [9.45, 0.06, -0.01], "O87": [5.92, 10.25, 5.67], "O88": [3.42, 6.95, 6.39], "O89": [2.99, 6.09, 9.05], "O90": [5.65, 2.14, 7.56], "O91": [9.93, 6.18, 9.88], "O92": [-0.16, 1.77, 6.82], "O93": [1.49, 4.33, 7.38], "O94": [4.53, 2.18, 5.2], "O95": [6.24, 8.18, 3.67], "O96": [9.89, 1.83, 9.33], "O97": [4.4, 0.63, 9.7], "O98": [8.98, 3.76, 2.75], "O99": [2.82, 10.04, 1.22], "O100": [1.99, 10.06, 8.61], "O101": [8.11, 1.12, 7.39], "O102": [6.15, 7.59, 7.14], "O103": [7.46, 5.95, 10.43], "O104": [1.76, 1.18, 10.21], "O105": [3.13, 8.56, 10.18], "O106": [1.31, 8.53, 3.74], "O107": [0.9, 7.92, 9.18], "O108": [0.13, 2.37, 3.92], "O109": [3.63, 9.02, 4.52], "O110": [5.69, 5.81, 4.9], "O111": [8.69, 6.62, 4.74], "O112": [4.43, 4.34, 6.48], "Co113": [7.15, 9.8, 4.24]}}, "gap_in_hse06_ev": 5.89, "gap_in_r2scan_ev": 4.81, "levels": [{"charges": "+4/+3", "above_valence_edge_in_hse06_ev": -0.11, "below_conduction_edge_in_hse06_ev": 5.99, "above_valence_edge_in_r2scan_ev": -0.22, "notes_on_hse06": ["Here it lies below the valence edge, so charge +4 is at best metastable."]}, {"charges": "+3/+2", "above_valence_edge_in_hse06_ev": 1.38, "below_conduction_edge_in_hse06_ev": 4.51, "above_valence_edge_in_r2scan_ev": 0.94}, {"charges": "+2/+1", "above_valence_edge_in_hse06_ev": 3.84, "below_conduction_edge_in_hse06_ev": 2.05, "above_valence_edge_in_r2scan_ev": 2.73}, {"charges": "+1/0", "above_valence_edge_in_hse06_ev": 5.22, "below_conduction_edge_in_hse06_ev": 0.66, "above_valence_edge_in_r2scan_ev": 4.15}], "vertical_levels": [{"from_charge": "+4", "to_charge": "+3", "above_valence_edge_in_hse06_ev": 1.14, "below_conduction_edge_in_hse06_ev": 4.74}, {"from_charge": "+3", "to_charge": "+2", "above_valence_edge_in_hse06_ev": 2.82, "below_conduction_edge_in_hse06_ev": 3.07}, {"from_charge": "+2", "to_charge": "+3", "above_valence_edge_in_hse06_ev": -0.06, "below_conduction_edge_in_hse06_ev": 5.95, "notes_on_hse06": ["Here it lies within the valence band."]}, {"from_charge": "+2", "to_charge": "+1", "above_valence_edge_in_hse06_ev": 5.26, "below_conduction_edge_in_hse06_ev": 0.63}, {"from_charge": "+1", "to_charge": "+2", "above_valence_edge_in_hse06_ev": 2.43, "below_conduction_edge_in_hse06_ev": 3.46}, {"from_charge": "0", "to_charge": "+1", "above_valence_edge_in_hse06_ev": 3.12, "below_conduction_edge_in_hse06_ev": 2.76}], "u_by_charge_in_hse06_ev": {"+3": 1.48, "+2": 2.46, "+1": 1.39}, "states_in_hse06": [{"charge": "+4", "unpaired_electrons": 3, "carriers": "on or beside the defect", "formation_energy_in_r2scan_ev": -4.76, "correction_included_in_hse06_ev": 2.65, "bonds_of_the_added_Co": "O at 1.68, O at 1.79, O at 1.82, O at 1.82 Å", "atoms_with_most_spin": [{"atom": "Co113", "spin": 2.51}, {"atom": "O102", "spin": 0.15, "from_the_added_atom_angstrom": 1.8, "bonds": "Al at 1.77, Co at 1.82, Al at 1.89 Å"}, {"atom": "O95", "spin": 0.13, "from_the_added_atom_angstrom": 1.8, "bonds": "Al at 1.79, Co at 1.79, Al at 2.12 Å"}, {"atom": "O82", "spin": 0.12, "from_the_added_atom_angstrom": 1.7, "bonds": "Co at 1.68, Hf at 2.25, Hf at 2.37 Å"}], "other_minima": [{"uncorrected_energy_over_this_in_hse06_ev": -0.23, "unpaired_electrons": 3, "carriers": "some trapped elsewhere in the film"}, {"uncorrected_energy_over_this_in_hse06_ev": 0.19, "unpaired_electrons": 5}], "unpaired_electrons_tried_in_either_method": [1, 3, 5], "starts": {"HSE06": 3, "r²SCAN": 33}, "largest_force_ev_per_angstrom": 0.017, "relaxed_positions_of_atoms_that_moved_over_0.15_angstrom": {"Al1": [4.66, 9.52, 9.53], "Al2": [2.85, 1.4, 8.99], "Al3": [5.48, 3.54, 0.67], "Al4": [5.17, 6.06, 2.77], "Al5": [2.2, 4.3, 9.08], "Al6": [5.4, 9.35, 6.94], "Al8": [2.72, 7.43, 4.6], "Al9": [5.41, 9.55, 4.03], "Al13": [8.15, 7.1, 2.81], "Al14": [4.99, 6.22, 6.26], "Al15": [5.78, 1.87, 9.28], "Al18": [4.71, 0.37, 1.0], "Al19": [2.61, 4.76, 3.5], "Al20": [5.12, 4.07, 8.11], "Al22": [0.47, 2.9, 10.59], "Al23": [8.15, 4.73, 1.37], "Al24": [1.07, 1.66, 2.61], "Al27": [6.71, 6.74, 9.07], "Hf29": [8.27, -0.28, 9.03], "Hf30": [0.64, 10.62, 7.37], "Hf34": [2.57, 7.7, 8.05], "Hf35": [10.63, 7.99, 4.92], "Hf37": [1.31, 9.14, 10.77], "Hf38": [2.59, 10.05, 3.11], "Hf39": [0.49, 5.84, 0.89], "Hf42": [8.55, 5.05, 6.23], "O44": [5.46, 3.53, 9.88], "O47": [6.14, 9.87, 8.46], "O48": [2.02, 7.09, 0.78], "O49": [9.36, 6.15, 1.54], "O50": [4.98, 7.56, 1.7], "O51": [9.4, 8.36, 3.28], "O52": [9.78, 9.65, 8.2], "O59": [4.67, 5.07, 1.09], "O60": [3.92, 9.17, 7.81], "O61": [0.03, -0.24, 5.43], "O65": [0.96, 4.63, 10.45], "O66": [5.6, 5.79, 8.0], "O68": [5.63, 9.9, 0.27], "O69": [3.36, 6.31, 3.35], "O71": [6.99, 5.8, 2.34], "O73": [3.54, 3.27, 8.3], "O74": [2.52, 1.21, 7.22], "O75": [1.17, 8.73, 6.82], "O76": [8.03, 8.17, 9.43], "O78": [7.18, 3.18, 1.17], "O82": [8.76, 8.37, 6.32], "O83": [0.82, -0.06, 2.38], "O84": [0.27, 2.3, 1.21], "O86": [9.27, -0.11, -0.08], "O87": [5.86, 10.36, 5.57], "O89": [3.04, 5.93, 9.24], "O90": [5.89, 2.46, 7.65], "O95": [6.73, 8.38, 3.74], "O97": [4.39, 0.78, 9.66], "O100": [1.49, 10.61, 9.36], "O102": [6.02, 7.79, 6.39], "O104": [2.0, 2.6, 9.9], "O105": [3.18, 8.52, 10.03], "O106": [1.48, 8.66, 3.96], "O109": [3.85, 8.86, 4.32], "O110": [5.6, 5.81, 4.58], "O111": [8.44, 6.53, 4.65], "O112": [4.49, 4.43, 6.31], "Co113": [7.48, 7.94, 5.31]}}, {"charge": "+3", "unpaired_electrons": 4, "carriers": "on or beside the defect", "lowest_of_the_charges_tried_at_fermi_levels": "below 1.38 eV", "formation_energy_in_r2scan_ev": -4.98, "correction_included_in_hse06_ev": 1.59, "bonds_of_the_added_Co": "O at 1.76, O at 1.86, O at 1.88, O at 1.95 Å", "atoms_with_most_spin": [{"atom": "Co113", "spin": 3.12}, {"atom": "O82", "spin": 0.33, "from_the_added_atom_angstrom": 1.8, "bonds": "Co at 1.76, Hf at 2.15, Hf at 2.19 Å"}, {"atom": "O111", "spin": 0.16, "from_the_added_atom_angstrom": 2.0, "bonds": "Al at 1.91, Co at 1.95, Hf at 2.07, Hf at 2.64 Å"}, {"atom": "O95", "spin": 0.15, "from_the_added_atom_angstrom": 1.9, "bonds": "Al at 1.76, Co at 1.88, Al at 2.02 Å"}], "unpaired_electrons_tried_in_either_method": [0, 2, 4], "starts": {"HSE06": 1, "r²SCAN": 20}, "largest_force_ev_per_angstrom": 0.024, "relaxed_positions_of_atoms_that_moved_over_0.15_angstrom": {"Al1": [4.66, 9.52, 9.53], "Al2": [2.85, 1.4, 9.0], "Al3": [5.48, 3.54, 0.68], "Al4": [5.16, 6.06, 2.78], "Al5": [2.2, 4.3, 9.08], "Al6": [5.39, 9.34, 6.95], "Al8": [2.71, 7.43, 4.6], "Al9": [5.44, 9.53, 4.01], "Al13": [8.08, 7.14, 2.89], "Al14": [4.98, 6.22, 6.28], "Al15": [5.78, 1.86, 9.29], "Al18": [4.71, 0.37, 1.02], "Al19": [2.61, 4.75, 3.5], "Al20": [5.13, 4.05, 8.11], "Al22": [0.47, 2.91, 10.59], "Al23": [8.14, 4.75, 1.38], "Al24": [1.06, 1.66, 2.61], "Al27": [6.71, 6.75, 9.05], "Hf29": [8.28, -0.28, 9.04], "Hf30": [0.62, 10.63, 7.37], "Hf34": [2.55, 7.71, 8.06], "Hf37": [1.3, 9.15, 10.77], "Hf38": [2.59, 10.05, 3.12], "Hf39": [0.47, 5.85, 0.88], "O44": [5.46, 3.51, 9.88], "O47": [6.13, 9.89, 8.47], "O48": [2.01, 7.09, 0.79], "O49": [9.36, 6.15, 1.53], "O50": [4.97, 7.56, 1.69], "O51": [9.42, 8.36, 3.27], "O52": [9.82, 9.7, 8.28], "O59": [4.66, 5.06, 1.08], "O60": [3.9, 9.18, 7.83], "O61": [0.09, -0.2, 5.41], "O65": [0.95, 4.63, 10.44], "O66": [5.59, 5.77, 8.02], "O68": [5.62, 9.89, 0.28], "O69": [3.35, 6.31, 3.35], "O71": [6.97, 5.81, 2.33], "O73": [3.54, 3.26, 8.31], "O74": [2.52, 1.21, 7.22], "O75": [1.15, 8.72, 6.84], "O76": [8.03, 8.18, 9.42], "O78": [7.18, 3.2, 1.17], "O82": [8.94, 8.4, 6.3], "O83": [0.81, -0.06, 2.38], "O84": [0.28, 2.3, 1.21], "O86": [9.26, -0.09, -0.06], "O87": [5.86, 10.35, 5.58], "O89": [3.02, 5.93, 9.24], "O90": [5.88, 2.44, 7.65], "O95": [6.78, 8.44, 3.7], "O97": [4.39, 0.78, 9.68], "O100": [1.51, 10.61, 9.37], "O102": [5.98, 7.77, 6.45], "O104": [2.0, 2.6, 9.91], "O105": [3.18, 8.52, 10.04], "O106": [1.48, 8.67, 3.98], "O109": [3.87, 8.84, 4.31], "O110": [5.58, 5.81, 4.58], "O111": [8.45, 6.47, 4.64], "O112": [4.49, 4.43, 6.32], "Co113": [7.49, 8.0, 5.39]}}, {"charge": "+2", "unpaired_electrons": 3, "carriers": "on or beside the defect", "lowest_of_the_charges_tried_at_fermi_levels": "above 1.38 eV and below 3.84 eV", "formation_energy_in_r2scan_ev": -4.04, "correction_included_in_hse06_ev": 0.86, "bonds_of_the_added_Co": "O at 1.92, O at 2.02, O at 2.02, O at 2.05 Å", "atoms_with_most_spin": [{"atom": "Co113", "spin": 2.72}], "other_minima": [{"uncorrected_energy_over_this_in_hse06_ev": 0.74, "unpaired_electrons": 1}], "unpaired_electrons_tried_in_either_method": [1, 3], "starts": {"HSE06": 2, "r²SCAN": 23}, "largest_force_ev_per_angstrom": 0.025, "relaxed_positions_of_atoms_that_moved_over_0.15_angstrom": {"Al2": [2.86, 1.39, 9.02], "Al5": [2.23, 4.3, 9.08], "Al6": [5.44, 9.34, 7.07], "Al10": [8.89, 7.28, -0.02], "Al13": [8.27, 7.02, 2.84], "Al15": [5.84, 1.58, 9.19], "Al20": [5.2, 3.89, 8.16], "Al22": [0.5, 2.9, 10.56], "Al23": [8.09, 4.75, 1.38], "Al26": [5.54, 4.08, 4.76], "Hf29": [8.34, -0.26, 9.04], "Hf30": [0.63, 10.63, 7.35], "Hf34": [2.52, 7.75, 8.09], "Hf37": [1.28, 9.15, 10.77], "Hf39": [0.46, 5.84, 0.85], "Hf42": [8.6, 5.1, 6.17], "O47": [6.08, 10.11, 8.55], "O48": [2.0, 7.04, 0.79], "O49": [9.34, 6.14, 1.55], "O51": [9.28, 8.45, 3.3], "O52": [9.85, 9.73, 8.27], "O60": [3.9, 9.21, 7.87], "O61": [0.12, -0.19, 5.38], "O65": [0.92, 4.63, 10.4], "O66": [5.58, 5.6, 8.15], "O70": [-0.33, 8.58, 0.68], "O71": [6.96, 5.84, 2.42], "O73": [3.56, 3.25, 8.33], "O74": [2.53, 1.21, 7.25], "O75": [1.15, 8.72, 6.81], "O76": [8.02, 8.24, 9.38], "O82": [8.96, 8.32, 6.31], "O86": [9.37, -0.06, -0.08], "O90": [5.81, 2.26, 7.58], "O91": [9.8, 6.28, 9.9], "O96": [9.92, 1.93, 9.44], "O100": [1.49, 10.63, 9.39], "O102": [6.05, 7.71, 6.93], "O104": [2.05, 2.6, 9.95], "O106": [1.4, 8.61, 3.89], "O111": [8.66, 6.42, 4.56], "O112": [4.55, 4.37, 6.32], "Co113": [7.37, 7.76, 5.39]}}, {"charge": "+1", "unpaired_electrons": 2, "carriers": "on or beside the defect", "lowest_of_the_charges_tried_at_fermi_levels": "above 3.84 eV and below 5.22 eV", "formation_energy_in_r2scan_ev": -1.31, "correction_included_in_hse06_ev": 0.28, "bonds_of_the_added_Co": "O at 2.02, O at 2.05, O at 2.10, O at 2.24, O at 2.29, Hf at 2.63 Å", "atoms_with_most_spin": [{"atom": "Co113", "spin": 2.04}, {"atom": "Hf42", "spin": -0.12, "from_the_added_atom_angstrom": 2.6, "bonds": "O at 2.06, O at 2.07, O at 2.12, O at 2.15, O at 2.19, O at 2.21, Co at 2.63 Å"}], "other_minima": [{"uncorrected_energy_over_this_in_hse06_ev": 0.31, "unpaired_electrons": 2}, {"uncorrected_energy_over_this_in_hse06_ev": 0.65, "unpaired_electrons": 2}], "unpaired_electrons_tried_in_either_method": [0, 2, 4], "starts": {"HSE06": 3, "r²SCAN": 22}, "largest_force_ev_per_angstrom": 0.029, "relaxed_positions_of_atoms_that_moved_over_0.15_angstrom": {"Al2": [2.85, 1.4, 9.03], "Al5": [2.23, 4.32, 9.08], "Al6": [5.45, 9.35, 7.08], "Al9": [5.39, 9.5, 4.12], "Al10": [8.88, 7.3, -0.01], "Al13": [8.2, 7.12, 2.9], "Al20": [5.21, 3.86, 8.18], "Al22": [0.5, 2.93, 10.57], "Al23": [8.09, 4.79, 1.41], "Hf29": [8.35, -0.25, 9.04], "Hf30": [0.62, 10.63, 7.34], "Hf34": [2.52, 7.78, 8.08], "Hf37": [1.28, 9.16, 10.78], "Hf38": [2.53, 10.06, 3.2], "Hf39": [0.44, 5.85, 0.86], "O46": [9.28, 4.04, -0.01], "O47": [6.07, 10.15, 8.56], "O48": [2.0, 7.05, 0.79], "O49": [9.33, 6.19, 1.55], "O51": [9.3, 8.52, 3.28], "O52": [9.85, 9.75, 8.27], "O60": [3.9, 9.25, 7.87], "O61": [0.12, -0.16, 5.38], "O65": [0.93, 4.65, 10.41], "O71": [6.95, 5.85, 2.44], "O73": [3.56, 3.26, 8.34], "O74": [2.52, 1.21, 7.25], "O75": [1.15, 8.73, 6.81], "O76": [8.02, 8.27, 9.39], "O82": [8.99, 8.29, 6.33], "O90": [5.8, 2.24, 7.58], "O91": [9.8, 6.3, 9.91], "O95": [6.42, 8.15, 3.66], "O96": [9.92, 1.97, 9.44], "O100": [1.48, 10.64, 9.41], "O102": [6.01, 7.7, 7.08], "O104": [2.05, 2.61, 9.96], "O106": [1.43, 8.62, 3.92], "O109": [3.78, 8.92, 4.48], "O111": [8.84, 6.41, 4.47], "O112": [4.54, 4.38, 6.34], "Co113": [7.35, 7.4, 5.56]}}, {"charge": "0", "unpaired_electrons": 1, "carriers": "on or beside the defect", "lowest_of_the_charges_tried_at_fermi_levels": "above 5.22 eV", "formation_energy_in_r2scan_ev": 2.84, "bonds_of_the_added_Co": "O at 1.88, O at 2.11, O at 2.24, Al at 2.47, Hf at 2.75 Å", "atoms_with_most_spin": [{"atom": "Co113", "spin": 1.43}, {"atom": "Hf29", "spin": -0.13, "from_the_added_atom_angstrom": 2.7, "bonds": "O at 2.02, O at 2.11, O at 2.12, O at 2.13, O at 2.18, O at 2.25, O at 2.50, Co at 2.75 Å"}, {"atom": "Al6", "spin": -0.11, "from_the_added_atom_angstrom": 2.5, "bonds": "O at 1.74, O at 1.77, O at 1.83, O at 1.85, Co at 2.47 Å"}], "other_minima": [{"uncorrected_energy_over_this_in_hse06_ev": 0.05, "unpaired_electrons": 3, "carriers": "some trapped elsewhere in the film"}, {"uncorrected_energy_over_this_in_hse06_ev": 0.2, "unpaired_electrons": 1}], "unpaired_electrons_tried_in_either_method": [1, 3], "starts": {"HSE06": 3, "r²SCAN": 25}, "largest_force_ev_per_angstrom": 0.03, "relaxed_positions_of_atoms_that_moved_over_0.15_angstrom": {"Al6": [5.89, 9.24, 7.24], "O47": [6.19, 10.16, 8.78], "Co113": [8.11, 9.9, 6.38]}}]}